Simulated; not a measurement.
{"formula": "C18H20Ag2N4O6S2", "space_group": "P-1", "property": "relaxed structure and formation energy", "method": {"name": "r²SCAN+rVV10", "program": "dft", "known_error": "On molecular and organic crystals with hydrogen in our tests, none with a Hubbard U, it put 14 formation energies 0.1 eV per atom below their measured enthalpies, and made volumes 5% too small, on average. Its competing phases and elements may have used any of our builds. Put on one zero, their energies agreed within 0.13 meV per atom in nine of ten, but about one magnetic run in fifty ended in another state."}, "notes": ["The hull is built from a list of measured and predicted phases of these elements, in the same method. Most of those were relaxed by a learned potential and then loosely by DFT, which in a few left the potential's cell as it was.", "In our tests the cohesive energies of 22 transition metals missed by 0.4 eV per atom on average, and a compound carries its elements' errors in proportion.", "The formation energy leaves out zero-point energy, which matters with so much hydrogen, and in our tests those of compounds rich in N–H bonds lay 0.06 to 0.19 eV per atom below their measured enthalpies.", "An organic compound can lie far above the hull and still keep, since its bonds change only over high barriers.", "The groups are judged by their atoms' distances, and leave out bonds to metals.", "A label such as C1 counts that element's sites, in the structure's order.", "The formation energy is relative to fcc Ag, graphite, O₂ molecules, N₂ molecules, H₂ molecules and orthorhombic S₈.", "Our list of phases has no other structure of this formula, so none was compared.", "r²SCAN+rVV10 puts Cu's and Ag's filled d levels too high, so such a compound's gap is typically 0.6 to 1.1 eV too narrow, and can close."], "structure": {"cell": {"a": 7.318, "b": 7.599, "c": 9.796, "alpha": 109.76, "beta": 94, "gamma": 93.53}, "sites": [["Ag", "2i", 0.0564, 0.1066, 0.1651], ["C", "2i", 0.0562, 0.9345, 0.4453], ["C", "2i", 0.2182, 0.4858, 0.1552], ["C", "2i", 0.2073, 0.3715, 1.0086], ["C", "2i", 0.2458, 1.0229, 0.4403], ["C", "2i", 0.3278, 0.826, 0.9856], ["C", "2i", 0.3745, 0.4996, 0.2495], ["C", "2i", 0.3523, 0.2682, 0.9514], ["C", "2i", 0.4939, 0.721, 0.9544], ["C", "2i", 0.4858, 0.6074, 0.8092], ["O", "2i", 0.1547, 0.4775, 0.6661], ["O", "2i", 0.3039, 0.9309, 0.1096], ["O", "2i", 0.328, 0.732, 0.6158], ["N", "2i", 0.2099, 0.7947, 0.8657], ["N", "2i", 0.235, 0.1819, 0.3868], ["H", "2i", 0.0188, 0.1086, 0.664], ["H", "2i", 0.0724, 0.8069, 0.4709], ["H", "2i", 0.1029, 0.562, 0.1987], ["H", "2i", 0.0833, 0.3614, 0.9382], ["H", "2i", 0.1935, 0.2938, 0.4658], ["H", "2i", 0.3235, 0.9204, 0.3657], ["H", "2i", 0.3217, 0.0669, 0.549], ["H", "2i", 0.3816, 0.5856, 0.3639], ["H", "2i", 0.3639, 0.2206, 0.3687], ["H", "2i", 0.3444, 0.1783, 0.838], ["S", "2i", 0.282, 0.6446, 0.7208]], "relaxed_in": "r²SCAN+rVV10", "before_relaxation": {"source": "a measured one from the Crystallography Open Database", "space_group": "P-1", "cell": {"a": 7.378, "b": 7.854, "c": 9.914, "alpha": 110.03, "beta": 92.98, "gamma": 92.49}, "sites": [["Ag", "2i", 0.0553, 0.1383, 0.2037], ["C", "2i", 0.0516, 0.9307, 0.4435], ["C", "2i", 0.209, 0.4599, 0.1364], ["C", "2i", 0.2164, 0.3486, 0.9926], ["C", "2i", 0.245, 0.9985, 0.434], ["C", "2i", 0.3114, 0.8213, 0.9768], ["C", "2i", 0.3545, 0.4804, 0.2368], ["C", "2i", 0.3698, 0.2544, 0.9447], ["C", "2i", 0.4861, 0.7273, 0.9551], ["C", "2i", 0.4954, 0.6164, 0.8132], ["O", "2i", 0.1845, 0.4648, 0.6678], ["O", "2i", 0.2742, 0.9238, 0.0953], ["O", "2i", 0.3358, 0.7107, 0.6086], ["N", "2i", 0.2049, 0.7805, 0.8526], ["N", "2i", 0.2478, 0.1622, 0.3922], ["H", "2i", 0.0155, 0.1, 0.6517], ["H", "2i", 0.0553, 0.8182, 0.4671], ["H", "2i", 0.1027, 0.5226, 0.1659], ["H", "2i", 0.1149, 0.3371, 0.9264], ["H", "2i", 0.224, 0.253, 0.4656], ["H", "2i", 0.3058, 0.9015, 0.3623], ["H", "2i", 0.3136, 0.0274, 0.5285], ["H", "2i", 0.3513, 0.5567, 0.3344], ["H", "2i", 0.3547, 0.187, 0.37], ["H", "2i", 0.3752, 0.1802, 0.8467], ["S", "2i", 0.2944, 0.6341, 0.7175]]}}, "values": {"formation_energy_eV_per_atom": -0.234, "energy_above_hull_meV_per_atom": 240, "cohesive_energy_eV_per_atom": 4.74, "band_gap_eV": 2.51, "gap_is_direct": true, "least_direct_gap_eV": 2.51, "density_g_per_cm3": 2.18, "volume_Å3_per_atom": 9.8, "magnetic_order": "none", "covalent_groups_of_non_metals_per_formula_unit": {"C4H12N2": 1, "C7H4NO3S": 2}, "dimensions_of_bonding": 1, "is_polar": false, "nearest_neighbours_Å": {"N–H": 1.02, "C–H": 1.08, "C–O": 1.24, "C–N": 1.35, "C–C": 1.38, "O–S": 1.45, "Ag–N": 2.17}, "neighbours": {"Ag": "2 N at 2.17 and 2.33 Å, 1 O at 2.30 Å and 1 Ag at 3.11 Å [AgN₂O, flat, with angles of 76, 126 and 158°]", "C1": "2 H at 1.09 and 1.10 Å (107° apart) and 2 C at 1.52 Å (C–C–C 113°)", "C2, C3, C6 and C7": "1 H at 1.08 to 1.09 Å and 2 C at 1.38 to 1.40 Å (C–C–C 116 to 121°)", "C4": "2 H at 1.09 and 1.10 Å (107° apart), 1 N at 1.47 Å and 1 C at 1.52 Å (N–C–C 111°)", "C5": "1 O at 1.24 Å, 1 N at 1.35 Å and 1 C at 1.49 Å", "C8": "3 C (2 at 1.39 and 1 at 1.49 Å)", "C9": "2 C at 1.38 and 1.39 Å (123° apart) and 1 S at 1.76 Å", "O1 and O3": "1 S at 1.45 Å", "O2": "1 C at 1.24 Å and 1 Ag at 2.30 Å (C–O–Ag 124°)", "N1": "1 C at 1.35 Å, 1 S at 1.64 Å (C–N–S 112°) and 1 Ag at 2.17 Å", "N2": "2 H at 1.02 Å (107° apart), 1 C at 1.47 Å and 1 Ag at 2.33 Å (C–N–Ag 114°)", "H1, H2, H3, H4, H6, H7, H8 and H10": "1 C at 1.08 to 1.10 Å", "H5 and H9": "1 N at 1.02 Å, facing 1 O at 2.04 to 2.25 Å (N–H···O 161 to 162°)", "S": "2 O at 1.45 Å (116° apart), 1 N at 1.64 Å and 1 C at 1.76 Å"}, "lowest_mixture_of_other_formulas": [{"formula": "(NH4)2CO3·H2O", "space_group": "Pnma", "share_of_atoms": 0.436, "formation_energy_eV_per_atom": -0.855, "structure_is_from": "OQMD"}, {"formula": "C", "share_of_atoms": 0.321}, {"formula": "(NH4)2S", "space_group": "Fm-3m", "share_of_atoms": 0.123, "formation_energy_eV_per_atom": -0.377, "structure_is_from": "OQMD"}, {"formula": "Ag2S", "space_group": "P2_1/c", "share_of_atoms": 0.058, "formation_energy_eV_per_atom": -0.107, "structure_is_from": "the Materials Project"}, {"formula": "H2O", "space_group": "R-3", "share_of_atoms": 0.038, "formation_energy_eV_per_atom": -1.067, "structure_is_from": "the Materials Project"}, {"formula": "(NH4)2S5", "space_group": "P2_1/c", "share_of_atoms": 0.024, "formation_energy_eV_per_atom": -0.3, "structure_is_from": "the Materials Project"}], "energy_above_that_mixture_meV_per_atom": 240}, "measured": ["Measured at 103 K: a = 7.378 Å, b = 7.854 Å, c = 9.914 Å, α = 110.03°, β = 92.98° and γ = 92.49° (Journal of Solid State Chemistry, 2017; COD 1560561). The relaxed volume is 5.3% smaller. In the measured cell, the relaxed fractional coordinates put the farthest atom 0.40 Å from its measured place. One Ag atom's 2 nearest N in the measured crystal lie at a mean of 2.20 Å, and in the relaxed one the same atoms lie at a mean of 2.25 Å. Either the calculation or the measurement may be at fault, since published coordinates are often much less sure than the cell."], "notes_on_the_results": {"notes": ["DFT reaches this structure both by itself and after a learned potential has taken the relaxation's first steps. No distortion of lower symmetry was looked for, except any that an order of spins or orbitals brings, so the crystal may be unstable against one.", "Its volume ends 5% smaller than in the measured structure from which it began. The calculation leaves out thermal and zero-point expansion.", "Through its 1 O and 2 N, Ag shares a corner with 1 S. Through its 2 O and 1 N, S shares a corner with 1 Ag. That count leaves out C.", "The strongest bonds, judged by their lengths, form chains, and the shortest contact between those is O–H at 2.04 Å. Between atoms other than H it is O–N at 3.02 Å.", "No moments survive from a start with parallel spins.", "The band gap is direct, at a point near k = (−0.24, 0.06, 0.34). The valence bands are as high at the zone-boundary point k = (0, 0.5, 0), to within 0.01 eV. Here k is in the reciprocal axes of the conventional cell."]}, "run_times": {"relaxation_and_ground_state": ["The learned potential PET-MAD, first guess at the structure, which DFT may not use (52 atoms): 27 s on 4 vCPUs (Intel Xeon).", "r²SCAN+rVV10 single point, 2 runs (52 atoms, 18 k-points, spin-polarised): 15 to 19 s each on 16 vCPUs (AMD EPYC).", "r²SCAN+rVV10 relaxation, 5 runs (52 atoms): from 12 s (24 k-points, 2 steps) to 56 s (18 k-points, 18 steps) on 16 vCPUs (AMD EPYC), summing to 2.6 min.", "r²SCAN+rVV10 single point with band energies, 3 runs (52 atoms, 24 k-points): from 17 s (bands at 15 k-points) to 47 s (bands at 52 k-points) on 16 vCPUs (AMD EPYC), summing to 92 s.", "Together these used 77 vCPU-minutes."]}}